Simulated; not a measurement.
{"formula": "BaCuInP2", "space_group": "C2/m", "property": "spin–orbit splittings at the band edges", "method": {"name": "r²SCAN with spin–orbit coupling", "program": "dft", "known_error": "In our tests on 11 semiconductors with no atom heavier than tellurium, r²SCAN's split-off energies were typically 5% under the measured ones (in Carrier and Wei, arXiv:cond-mat/0403409), while its gaps are usually too narrow, and its spin splittings have had only one test against measurement (Sakano et al., arXiv:1205.3005)."}, "notes": ["The bands, and so the gap, were made self-consistent with spin–orbit coupling, with no atom moved.", "The crystal has an inversion, which with time reversal keeps every level twofold, so no band's spins are split.", "Coordinates of k are in the reciprocal axes of the conventional cell."], "caution": "The crystal's structure or ground state is in some doubt; see the notes after the results.", "values": {"r²SCAN_gap_without_the_coupling_eV": 0.45, "r²SCAN_gap_with_the_coupling_eV": 0.45, "valence_top_at": "zone-boundary point k = (0, 0, 0.5)", "conduction_bottom_at": "near k = (0.83, 0, 0.25)", "valence_spin_splitting_meV": 0, "valence_spin_splitting_coefficient_α_eV_Å": 0, "conduction_spin_splitting_meV": 0, "conduction_spin_splitting_coefficient_α_eV_Å": 0}, "structure": {"cell": {"a": 12.909, "b": 4.181, "c": 9.153, "beta": 98.58}, "sites": [["Ba", "4i", 0.164, 0, 0.1852], ["Cu", "4i", 0.1696, 0, 0.5686], ["In", "4i", 0.4481, 0, 0.315], ["P", "4i", 0.1292, 0, 0.8271], ["P", "4i", 0.3601, 0, 0.5631]], "relaxed_in": "r²SCAN", "starting_structure": "a calculated one from the Alexandria database"}, "ground_state": {"method": "r²SCAN", "program": "dft", "energy_above_hull_meV_per_atom": 63, "magnetic_order": "none"}, "notes_on_the_results": {"notes": ["Without the coupling, neither edge is a threefold level that lies clear of the other bands, so no split-off energy is given.", "The remaining notes are on the crystal's structure and ground state.", "In r²SCAN, a gap as narrow as this crystal's is often half the real one, or less."]}, "run_times": {"this_property": ["r²SCAN+SOC single point with band energies (10 atoms, 60 k-points, with a search for the band edges over many further k-points): 16 s on 16 vCPUs (AMD EPYC)."]}}